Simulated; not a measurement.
{"material": "amorphous Sb₆Se₈₀Te₁₄", "family": "infrared chalcogenide glasses", "design": {"base": "Se", "second": "Te", "second_percent": 14, "third": "Sb", "third_percent": 6, "fourth": null, "fourth_percent": 0}, "nominal_atomic_percent": {"Sb": 6.0, "Se": 80.0, "Te": 14.0}, "method": "One cell of this glass, which learned potentials quenched from the melt and DFT then relaxed. One cell's values scatter about the glass's. The melts were cooled under a load, which was chosen to bring six trial glasses near their measured densities. So fast a quench leaves more disorder than a real glass has, and the composition may really crystallise or unmix. VASP then calculated the cells in r²SCAN+rVV10 at one k-point, without spin. A cell counts as relaxed if no force is over 0.15 eV/Å. A learned potential proposes how the ions follow a strain or a field, and directions in which it slides are pinned. That can leave one cell's modulus a fifth too high. The moduli are Voigt's averages, an upper bound. Neighbours are counted within 0.4 Å of the sum of their covalent radii but not across four-membered rings, and their means are over the atoms. The mean bond length averages each kind of bond's median. The formation energy is from the elements' crystals and molecules, whose runs had their own cutoff and k-meshes, with no correction. The electrons' responses are plain r²SCAN's. The spectrum is of independent electrons on a finer mesh, with the empty bands raised by HSE06's shift. Tauc's line is fitted where α is 100,000 to 400,000 per cm. The index is at 1550 nm, from that spectrum alone. The index leaves out the defects' absorption, below the Tauc gap or under 0.25 eV in r²SCAN. A nearly gapless cell's index can be a fifth from the others'.", "check_against_measurements": {"summary": "Against measurements on chalcogenide films and glasses, this method's mean error, and its root-mean-square error in a change, were: density 3% low and 4% (32 cases, and 1 with no value); Young's modulus 14% low and 20% (32 cases); index 7% high and 11% (18 cases); dielectric constant κ 4% high and 24% (8 cases, and 2 with no value); Tauc gap 22% low and 29% (27 cases). Over amorphous materials of all sorts, they were 1% high and 2% for 50 bond lengths, and 1% high and 13% for 53 coordination numbers. Between like materials the Tauc gap did no better than predicting no change. There were too few cases to judge dielectric constant κ. No formation energy or thermal conductivity was compared.", "properties": {"density": {"bar": "met", "least_change_taken_as_resolved": "10%"}, "Young's modulus": {"bar": "missed, with an error in a change of 20%, against a bar of 13% and 44% for predicting no change", "least_change_taken_as_resolved": "22%"}, "refractive index": {"bar": "missed, with an error in a change of 11%, against a bar of 3.5% and 22% for predicting no change", "least_change_taken_as_resolved": "13%"}, "mean bond length": {"bar": "missed, with an error in a change of 2.7% among films, against a bar of 2% and 22% for predicting no change", "least_change_taken_as_resolved": "4%"}, "mean coordination number": {"bar": "missed, with an error in a change of 13% (15% among films), against a bar of 10% and 69% for predicting no change", "least_change_taken_as_resolved": "17%"}}, "failed": {"Tauc gap, between like materials": "an error in a change of 29%, against a bar of 9% and 24% for predicting no change"}}, "atoms_in_the_cell": {"Sb": 6, "Se": 80, "Te": 14}, "density_g_per_cm3": 4.581, "youngs_modulus_gpa": 12.572, "mean_coordination": 2.14, "mean_bond_length_angstrom": 2.48, "formation_energy_ev_per_atom": 0.058, "static_dielectric_constant": 14.493, "refractive_index": 3.115, "tauc_gap_ev": 0.981, "bulk_modulus_gpa": 11.768, "shear_modulus_gpa": 4.755, "electronic_dielectric_constant": 9.16, "hse06_gap_between_levels_at_gamma_ev": 1.232, "failures": [], "structure_from_the_learned_potential": {"cubic_cell_side_angstrom": 14.72, "positions_angstrom": {"Sb": [[13.258, 2.761, 13.051], [14.418, 7.448, 2.299], [12.244, 11.651, 9.182], [2.34, 2.941, 4.65], [12.502, 10.516, 1.232], [1.179, 14.371, 12.899]], "Se": [[0.45, 3.811, 3.009], [8.82, 8.972, 4.356], [11.452, 13.594, 12.329], [7.075, 3.594, 5.968], [9.393, 5.141, 0.375], [3.734, 14.193, 10.784], [11.627, 8.588, 7.353], [4.545, 10.679, 6.027], [2.866, 12.159, 6.521], [9.324, 1.75, 2.494], [9.082, 5.193, 4.25], [1.469, 5.523, 8.088], [4.853, 5.604, 9.953], [2.083, 9.28, 3.247], [8.092, 12.922, 13.561], [5.31, 1.966, 6.139], [11.522, 2.263, 11.153], [0.884, 12.198, 9.477], [1.538, 1.964, 0.063], [9.964, 4.013, 11.124], [14.111, 5.069, 12.062], [4.466, 6.803, 6.283], [7.91, 6.84, 0.855], [4.035, 12.315, 2.498], [9.736, 10.654, 1.794], [8.444, 10.218, 7.74], [9.071, 1.576, 0.174], [10.669, 2.063, 7.547], [5.963, 9.12, 13.97], [2.161, 0.558, 3.522], [14.298, 13.63, 0.133], [7.715, 8.46, 6.39], [11.648, 2.508, 2.368], [5.594, 4.969, 12.085], [0.175, 12.086, 11.697], [0.875, 5.439, 13.855], [14.43, 6.952, 7.651], [14.448, 1.16, 11.405], [11.681, 13.348, 3.599], [9.328, 0.751, 6.119], [2.511, 3.781, 13.635], [7.179, 13.04, 9.494], [11.081, 5.754, 10.004], [3.817, 3.986, 2.613], [0.435, 14.291, 5.033], [7.57, 1.455, 11.516], [10.051, 9.15, 9.072], [4.022, 8.766, 7.441], [2.451, 6.37, 5.094], [12.973, 9.245, 3.528], [6.178, 11.337, 2.301], [5.608, 9.17, 1.644], [3.503, 1.464, 9.48], [3.024, 11.131, 12.644], [7.4, 0.647, 9.32], [1.641, 7.953, 10.97], [14.066, 5.443, 4.297], [11.13, 7.269, 11.819], [12.191, 14.536, 14.366], [8.059, 9.462, 11.279], [6.42, 0.525, 2.548], [0.027, 9.257, 0.083], [12.428, 6.403, 0.89], [1.039, 12.079, 4.902], [8.813, 7.466, 12.234], [1.885, 10.298, 1.157], [12.43, 1.841, 4.415], [0.262, 2.014, 7.469], [0.485, 3.616, 9.116], [12.484, 10.713, 6.738], [3.66, 13.486, 0.509], [10.215, 13.198, 8.94], [2.389, 0.765, 7.56], [13.891, 13.533, 8.513], [6.189, 3.844, 2.864], [11.446, 8.375, 0.05], [4.796, 12.747, 9.261], [5.301, 11.224, 13.271], [7.869, 3.478, 14.258], [6.855, 6.183, 8.89]], "Te": [[10.67, 7.26, 3.839], [8.139, 4.014, 8.249], [11.97, 3.801, 6.015], [6.061, 14.573, 4.953], [3.253, 9.877, 10.428], [8.895, 10.669, 13.64], [14.147, 8.368, 9.863], [11.649, 11.098, 12.735], [6.968, 6.276, 3.272], [4.083, 1.194, 1.299], [10.562, 13.204, 6.147], [3.189, 6.915, 2.701], [9.572, 13.164, 2.267], [5.303, 2.434, 12.214]]}}, "structure_relaxed_by_dft": {"cubic_cell_side_angstrom": 14.74, "positions_angstrom": {"Sb": [[13.159, 2.768, 12.994], [14.53, 7.266, 2.323], [12.526, 11.721, 8.908], [2.308, 3.049, 4.548], [12.708, 10.36, 1.186], [1.157, 14.441, 13.022]], "Se": [[0.374, 3.88, 2.929], [8.94, 8.769, 4.302], [11.472, 13.542, 12.281], [6.966, 3.626, 5.965], [9.503, 5.21, 0.367], [3.479, 14.429, 10.751], [11.576, 8.574, 7.433], [4.465, 10.809, 6.068], [2.685, 12.195, 6.556], [9.401, 1.659, 2.466], [9.23, 5.0, 4.257], [1.532, 5.444, 8.379], [4.875, 5.837, 10.043], [2.099, 9.339, 3.311], [8.272, 12.932, 13.88], [5.165, 2.029, 6.052], [11.425, 2.282, 11.073], [1.022, 11.911, 9.572], [1.571, 1.93, 0.101], [9.939, 4.102, 11.022], [14.092, 5.002, 11.942], [4.404, 6.925, 6.478], [7.976, 6.852, 0.896], [4.077, 12.256, 2.742], [9.904, 10.545, 1.876], [8.217, 10.082, 7.685], [9.146, 1.579, 0.132], [10.402, 2.023, 7.442], [6.021, 9.304, 13.977], [2.156, 0.647, 3.481], [14.206, 13.63, 0.169], [7.85, 8.222, 6.371], [11.715, 2.436, 2.362], [5.556, 5.099, 12.161], [0.248, 11.977, 11.809], [0.752, 5.302, 13.811], [0.115, 7.152, 7.728], [14.419, 1.106, 11.462], [11.7, 13.275, 3.866], [8.978, 0.841, 6.012], [2.488, 3.724, 13.598], [6.914, 13.119, 9.933], [11.074, 5.831, 9.896], [3.841, 4.043, 2.509], [0.361, 14.406, 4.904], [7.584, 1.571, 11.557], [10.048, 9.343, 9.048], [3.902, 8.942, 7.498], [2.473, 6.412, 5.178], [13.036, 9.06, 3.509], [6.227, 11.35, 2.335], [5.656, 9.19, 1.639], [3.383, 1.657, 9.389], [3.015, 11.349, 12.754], [7.483, 0.599, 9.418], [1.691, 7.944, 11.222], [14.013, 5.426, 4.356], [11.129, 7.339, 11.734], [12.173, 14.58, 14.323], [8.114, 9.694, 11.324], [6.439, 0.362, 2.555], [0.194, 9.099, 0.091], [12.716, 6.376, 0.584], [1.028, 12.2, 4.76], [8.824, 7.614, 12.147], [1.994, 10.23, 1.155], [12.455, 1.822, 4.446], [0.092, 2.127, 7.336], [0.226, 3.598, 9.116], [12.578, 10.567, 6.581], [3.389, 13.375, 0.824], [10.585, 13.423, 8.364], [2.246, 0.9, 7.509], [14.32, 13.486, 8.457], [6.206, 3.784, 2.755], [11.443, 8.31, 0.129], [4.658, 12.95, 9.319], [5.371, 11.421, 13.397], [8.014, 3.529, 14.248], [6.9, 6.287, 8.943]], "Te": [[10.863, 7.084, 3.88], [8.0, 4.065, 8.273], [11.804, 3.759, 5.993], [5.914, 14.594, 4.996], [3.311, 9.853, 10.696], [9.044, 10.653, 13.738], [14.259, 8.29, 9.989], [11.827, 11.106, 12.7], [7.122, 6.163, 3.321], [4.185, 1.087, 1.314], [9.998, 13.071, 5.904], [3.311, 7.005, 2.843], [9.731, 13.054, 2.295], [5.278, 2.555, 12.109]]}}, "run_times": ["melt and quench on a learned NEP in LAMMPS, and an anneal on PET-MAD-S 1.6, 6 runs (100 atoms): 984 to 1,015 s each on 4 vCPUs (AMD EPYC).", "r²SCAN+rVV10 relaxation in VASP, 6 runs (100 atoms): 864 to 2,783 s each on 16 vCPUs (AMD EPYC, Intel Xeon).", "r²SCAN response to a field in VASP, 2 runs (100 atoms): 3,344 to 3,828 s each on 16 vCPUs (AMD EPYC).", "r²SCAN+rVV10 force constants in VASP, 2 runs (100 atoms): 551 to 792 s each on 16 vCPUs (Intel Xeon).", "r²SCAN+rVV10 elastic constants in VASP, 5 runs (100 atoms): 937 to 3,634 s each on 16 vCPUs (AMD EPYC).", "HSE06 levels in VASP, 3 runs (100 atoms): 170 to 283 s each on 16 vCPUs (AMD EPYC).", "r²SCAN optical spectrum in VASP, 3 runs (100 atoms): 721 to 1,013 s each on 16 vCPUs (AMD EPYC).", "r²SCAN response to a field in VASP, with no result: 131 s on 16 vCPUs (AMD EPYC)."]}